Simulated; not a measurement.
{"what": "The passage of one H₂ molecule from the gas through monolayer 1H-MoTe₂ with one Te vacancy in the upper face.", "series": ["Gases through monolayer 1H-MoTe₂ with one Te vacancy in the upper face (the gas changes)", "H₂ through openings in monolayer 1H-MoTe₂ (the opening changes)", "H₂ through sheets with one chalcogen vacancy in the upper face (the sheet changes)"], "method": "Plane-wave PAW DFT in VASP 6.6.1, with Gaussian smearing of 0.01 eV, and a correction of the energy for the cell's dipole. Structures, and every value that names no other method, are from r²SCAN+rVV10 on Γ alone, at its own lattice constant. Structures, paths and vibrations are on quicker settings (450 eV, coarser grids and softer datasets), and the values under energies are single points at 500 eV. At each minimum and top the next lower total moment was tried too. So was the next higher, if the free guest and the empty sheet have that much, if moments were opposed, or if the gap for turning a spin was under 1.2 eV. Where a low-lying state had two or more unpaired electrons on separate atoms, one start with those opposed was tried as well. The values of HSE06+D3(BJ), rev-vdW-DF2, RPBE+D3(0) are single points at those structures, from r²SCAN+rVV10's lowest spin state and any of another total within 0.4 eV, and not their own minima or saddles. D3 is added by the library dftd3, with no three-body term. Each value under energies includes the change that r²SCAN+rVV10 gave on a shifted 2×2 k-mesh. The periodic cell is neutral, with one guest, and the sheet free-standing, with no substrate or field. Spin is collinear, with no spin–orbit coupling. Energies are static, with no zero-point or thermal terms, except where they say so.", "search": "The learned potential PET-MAD-S 1.6 proposed the structures. It relaxed the gas from 36 random places and turns within the sheet, each at a fixed height and within 2.2 Å of the defect's middle, and from ten above it. From 4 of the lowest of those in which the gas and the sheet stayed whole, it pulled the gas out to both sides, which gave 1 whole way through. r²SCAN+rVV10 followed the lowest from end to end, by our own optimiser: each image was relaxed across the path, with a spring to its proposed place, and the saddles of any highest humps were then converged with no spring. A saddle's order was tested only in the gas's own vibrations. For its well, r²SCAN+rVV10 also relaxed the gas from just over that middle, in two turns. Minima were relaxed in r²SCAN+rVV10 with every atom free and the cell fixed. No way was tried on which the gas comes out in pieces or changes atoms with the sheet, and reactions weren't searched for, so a lower route or minimum may exist.", "lab_check": "This kind missed four of its five marks against measurements, in r²SCAN+rVV10, one of them only for want of two rates. The barriers out of bilayer silica's cage for Ar, Kr and Xe are 1% under, 11% over and 22% over those that we infer from release temperatures on Ru (Zhong et al., Adv. Funct. Mater. 29, 1806583), so their rise from Ar to Xe is 57% too steep. Ten wells on graphene are 19% deeper in all than values scaled from graphite's, and neon's twice as deep. Three wells' heights are within 4%. Of twelve measured limits on rates through perfect sheets, ten are met, and for two we have no rate. We found no measured barrier for a known vacancy, boundary or hole, so those are unchecked.", "known_errors": "The search can miss a lower path or minimum. Eight random cases were searched again, harder and from another seed: seven gave the same within 2 meV, and one a top 16% higher. In cells 1.8 times as large, three cases on graphene and h-BN had tops and wells within 7%. The other functionals are at the main one's lattice constant, so part of their spread is strain. In graphene and h-BN, RPBE gains about 0.8 eV for each Å by which the sheet's bonds lengthen in all, which can be most of a low barrier, and rev-vdW-DF2 a third of that. On the chalcogenides that turns the relaxations' noise into up to 0.01 eV, or all of helium's well. ", "definitions": "Energies count from the free, relaxed gas and the empty sheet, unless they say otherwise. The path runs from above the sheet to below it. A height is that of the gas's centre of mass over the sheet's middle plane, as that lies about the opening. A well is a minimum in which the gas is whole, and none of its atoms lies within 1.2 times their covalent radii's sum of one of the sheet's. A minimum that fails that test counts as bonded, but for a noble gas's. The energy that is simply called the well's is that of the lowest before the path's first hump, or where the faces are alike, of any deeper one after its last, whose mirror image would come first. One within the opening is any between the first and last humps, and can lie outside the sheet. The contacts are the shortest, and the tightest for the atoms' covalent radii, and needn't be whole shells. An element's widening is the mean move, away from the gas and within the sheet's plane, of its atom that is nearest to the gas and any up to 0.3 Å further. A tilt is the angle of the molecule's axis from the upward normal.", "empty_sheet": {"cell": "Mo21Te41", "lattice_constant_A": 3.545, "faces_are_alike": false, "widest_straight_channel_radius_to_the_nuclei_A": 1.94, "cell_moment_muB": 0, "gap_between_the_cells_levels_at_Γ_eV": {"r²SCAN+rVV10": 0.98, "HSE06+D3(BJ)": 1.37}, "about": "It was relaxed from the lowest form that an earlier search, in our DFT code, had found from starts near the plain cut. One whose atoms have hopped to other sites could be lower.", "largest_move_as_the_opening_relaxed_A": 0.21}, "free_gas": {"bonds_A": ["H–H 0.742"], "moment_muB": 0}, "outcome": "There is no barrier to give, as no path gave a reliable top. On the quicker settings the roughly relaxed images of one rise to about +3.12 eV from the free gas, though they may have skipped a higher point, or lie over a lower way. The search met a minimum in which the gas has broken, 0.86 eV under the free gas in r²SCAN+rVV10, which includes any change in the sheet's own form. The barrier to that wasn't calculated.", "energies": {"well_over_the_free_gas_eV": {"r²SCAN+rVV10": -0.078, "HSE06+D3(BJ)": -0.12, "rev-vdW-DF2": -0.086, "RPBE+D3(0)": -0.107}, "bonded_minimum_over_the_free_gas_eV": {"r²SCAN+rVV10": -0.86, "HSE06+D3(BJ)": -1.08, "rev-vdW-DF2": -0.81, "RPBE+D3(0)": -0.75}}, "agreement": {"well_over_the_free_gas": "The 4 functionals span 0.042 eV (54% of r²SCAN+rVV10's value), and agree on the sign."}, "well": {"height_A": 3.96, "from_the_axis_A": 0.02, "tilt_degrees": 7, "own_bonds_A": ["H–H 0.746"], "closest_contacts_A": ["H to Te 3.78", "H to Te 3.78", "H to Te 3.79", "H to Te 3.80", "H to Te 3.81", "H to Te 3.82"], "bader_charge_e": -0.02, "largest_move_of_a_sheet_atom_A": 0.0, "cell_moment_muB": 0, "gap_between_the_cells_levels_at_Γ_eV": {"r²SCAN+rVV10": 0.97, "HSE06+D3(BJ)": 1.37}}, "bonded_minimum": {"height_A": 1.0, "from_the_axis_A": 0.28, "tilt_degrees": 90, "own_bonds_A": ["H–H 1.864"], "closest_contacts_A": ["H to Mo 1.79", "H to Mo 1.80", "H to Mo 1.97", "H to Mo 2.04"], "bader_charge_e": -0.7, "largest_move_of_a_sheet_atom_A": 0.23, "cell_moment_muB": 0, "gap_between_the_cells_levels_at_Γ_eV": {"r²SCAN+rVV10": 0.81, "HSE06+D3(BJ)": 1.13}}, "structures": {"about": "Cartesian positions in Å, from r²SCAN+rVV10, of the guest and then of 24 of the sheet's atoms about its way.", "cell": [[15.951, 3.07, 0.0], [-10.634, 12.279, 0.0], [0.0, 0.0, 18.0]], "empty": ["Mo -1.62 0.95 -0.09", "Te 0.00 0.00 -2.00", "Mo -3.53 4.07 0.01", "Te -1.71 2.95 1.76", "Te -1.78 3.03 -1.82", "Mo 3.49 -2.02 -0.03", "Mo 1.63 0.93 -0.09", "Te 3.41 0.00 1.76", "Te 3.52 0.03 -1.82", "Mo 0.00 4.03 -0.03", "Te 1.71 2.94 1.76", "Te 1.79 3.02 -1.81", "Mo 5.29 1.02 0.01", "Mo 3.53 4.06 0.02", "Mo -3.49 -2.02 -0.03", "Te -1.70 -2.96 1.76", "Te -1.73 -3.06 -1.82", "Mo -5.28 1.03 0.02", "Te -3.40 0.01 1.76", "Te -3.51 0.03 -1.81", "Mo 1.75 -5.09 0.02", "Mo -0.01 -1.88 -0.09", "Te 1.69 -2.95 1.76", "Te 1.73 -3.06 -1.81"], "well": ["H 0.05 0.04 4.18", "H -0.02 -0.01 3.44", "Mo -1.62 0.94 -0.09", "Te 0.00 0.00 -2.01", "Mo -3.53 4.07 0.01", "Te -1.71 2.95 1.76", "Te -1.78 3.03 -1.82", "Mo 3.49 -2.02 -0.03", "Mo 1.63 0.93 -0.09", "Te 3.41 0.00 1.76", "Te 3.52 0.03 -1.82", "Mo 0.00 4.03 -0.03", "Te 1.71 2.94 1.76", "Te 1.79 3.02 -1.81", "Mo 5.29 1.02 0.01", "Mo 3.53 4.06 0.02", "Mo -3.49 -2.02 -0.03", "Te -1.70 -2.96 1.76", "Te -1.73 -3.06 -1.82", "Mo -5.28 1.03 0.02", "Te -3.40 0.01 1.76", "Te -3.51 0.04 -1.81", "Mo 1.75 -5.09 0.02", "Mo -0.01 -1.88 -0.09", "Te 1.69 -2.95 1.76", "Te 1.73 -3.06 -1.81"], "bonded_minimum": ["H -0.24 0.92 0.90", "H 0.74 -0.66 0.90", "Mo -1.69 1.17 -0.12", "Te -0.02 -0.02 -1.93", "Mo -3.53 4.09 -0.01", "Te -1.76 3.07 1.79", "Te -1.79 3.15 -1.90", "Mo 3.52 -2.08 -0.03", "Mo 1.60 0.87 0.02", "Te 3.44 -0.05 1.80", "Te 3.49 0.01 -1.76", "Mo -0.06 4.11 -0.03", "Te 1.67 2.98 1.76", "Te 1.74 3.00 -1.74", "Mo 5.27 1.00 0.04", "Mo 3.51 4.06 0.04", "Mo -3.49 -2.01 0.00", "Te -1.65 -2.98 1.73", "Te -1.75 -3.07 -1.82", "Mo -5.30 1.03 0.00", "Te -3.39 0.07 1.73", "Te -3.53 0.02 -1.82", "Mo 1.78 -5.11 -0.01", "Mo 0.16 -2.04 -0.11", "Te 1.78 -3.06 1.80", "Te 1.82 -3.13 -1.88"]}, "run_times": ["r²SCAN+rVV10 relaxations of the perfect sheet's unit in VASP, at eight lattice constants (3 atoms): 401 s on 32 vCPUs (AMD EPYC).", "r²SCAN+rVV10 relaxation in VASP, with any trials of other spin states, 6 runs (62 to 64 atoms): 1,342 to 2,901 s each on 32 vCPUs (AMD EPYC, Intel Xeon).", "r²SCAN+rVV10 relaxation in VASP, with any trials of other spin states (2 atoms): 126 s on 8 vCPUs (AMD EPYC).", "a search for resting places and paths, by the learned potential PET-MAD-S 1.6 (64 atoms): 590 s on 8 vCPUs (AMD EPYC).", "r²SCAN+rVV10 relaxation of one image across its path, in VASP, 90 runs (64 atoms): 288 to 9,483 s each on 16 vCPUs (AMD EPYC, Intel Xeon).", "r²SCAN+rVV10 search for a saddle in VASP, which didn't settle, 3 runs (64 atoms): 3,798 to 18,752 s each on 32 vCPUs (AMD EPYC, Intel Xeon).", "r²SCAN+rVV10 search for the lowest crossing of two spin states, in VASP, 2 runs (64 atoms): 9,901 to 18,519 s each on 32 vCPUs (AMD EPYC).", "single points in VASP, with any trials of other spin states, by r²SCAN+rVV10, rev-vdW-DF2, RPBE+D3(0), 3 runs (62 to 64 atoms): 5,697 to 6,462 s each on 16 vCPUs (AMD EPYC, Intel Xeon).", "single points in VASP, with any trials of other spin states, by r²SCAN+rVV10, HSE06+D3(BJ), 3 runs (62 to 64 atoms): 3,261 to 7,842 s each on 32 vCPUs (AMD EPYC, Intel Xeon).", "the guest's vibrations by finite differences, in r²SCAN+rVV10, in VASP (2 atoms): 444 s on 8 vCPUs (Intel Xeon).", "single points in VASP, with any trials of other spin states, by r²SCAN+rVV10, rev-vdW-DF2, RPBE+D3(0) (2 atoms): 677 s on 8 vCPUs (Intel Xeon).", "single points in VASP, with any trials of other spin states, by r²SCAN+rVV10, HSE06+D3(BJ) (2 atoms): 572 s on 8 vCPUs (Intel Xeon).", "single points in VASP, with any trials of other spin states, by r²SCAN+rVV10 (2 atoms): 59 s on 8 vCPUs (Intel Xeon)."]}